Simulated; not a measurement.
{"formula": "ZnTe", "space_group": "F-43m", "property": "a dopant's or impurity's charge states, levels and formation energy", "of": {"defect": "Sb on Zn's site"}, "series": ["Guests on Zn's site in ZnTe (F-43m)", "Sb on Zn's site in different crystals"], "results": {"r²SCAN+rVV10": {"method": {"name": "r²SCAN+rVV10 supercell at one k-point, searched from several starting structures in PBEsol, corrected for its size, and set against HSE06's band edges, with the energies of the states that are stable or nearly so from a larger supercell of 128 atoms", "program": "VASP 6.6.1 for the supercells and the alignment of the band edges, and our DFT code for the host's permittivities, gap in HSE06 and competing phases, with our own scripts for the search, the relaxations and the size correction", "known_error": "As it's run here, against 16 measured levels of s and p elements on a site (12 in Si or Ge), this method was 0.09 eV off on average, or 7% of the gap (34% at worst), where guessing mid-gap is 31% off. That passed our mark. It gave no value for 2 more. The tests of the method as it's run here weren't blind: the calculation, and our rules for which values count, were refined after results on those cases had been seen, though nothing was fitted to them. Formation energies were checked only for 8 interstitial 3d metals in Si, and were 0.43 eV (16%) from measured ones on average, and mostly too low.", "formation_energies": "They are VASP's, all lowered by 0.01 eV, which is our DFT code's difference from it on single points at a charge of +1, each with its own elements. That is because VASP's PAW files here are lighter."}, "values": {"host_band_gap_in_HSE06_eV": 2.32, "stable_charges": [2, 1, 0, -1, -2], "further_charges_may_be_stable": true, "transition_levels": [{"charges": "+2/+1", "above_valence_band_eV": 0.1, "below_conduction_band_eV": 2.23}, {"charges": "+1/0", "above_valence_band_eV": 1.3, "below_conduction_band_eV": 1.02}, {"charges": "0/-1", "above_valence_band_eV": 1.69, "below_conduction_band_eV": 0.63}, {"charges": "-1/-2", "above_valence_band_eV": 2.21, "below_conduction_band_eV": 0.11}], "formation_energy_with_fermi_level_at_valence_band_top_eV": {"+3": 1.08, "+2": 0.67, "+1": 0.76, "0": 2.07, "-1": 3.76, "-2": 5.97}, "formation_energy_with_fermi_level_in_mid_gap_eV": 1.93, "growth_for_these_energies": {"favours_the_defect": "most", "chemical_potentials_from_elements_at_0_K_eV": {"Sb": 0.0, "Zn": -0.85}, "in_equilibrium_with": ["elemental Sb", "solid Sb₂Te₃ from the Materials Project"]}, "unpaired_electrons": {"+2": 1, "+1": 0, "0": 1, "-1": 0, "-2": 1}, "capture_of_a_carrier": {"charge_before": 0, "captures": "hole", "zero_phonon_line_eV": 1.31, "relaxation_energy_eV": 0.41, "mean_phonon_energy_meV": 10, "huang_rhys_factor": 42.7, "classical_barrier_to_nonradiative_capture_eV": 0.48, "emission_peak_if_radiative_eV": 0.89, "emission_width_at_300_K_eV": 0.35}}, "bader_charges": {"method": "Bader's partition of r²SCAN+rVV10's density in our DFT code, on VASP's structures and spins, in units of e. They are usually much smaller than formal charges.", "by_the_cell's_charge": {"+2": {"guest": 0.61, "atom_that_it_replaces": 0.6, "nearest_neighbours": [{"element": "Te", "count": 4, "mean_charge": -0.41, "in_the_perfect_crystal": -0.6}]}, "+1": {"guest": 0.61, "atom_that_it_replaces": 0.6, "nearest_neighbours": [{"element": "Te", "count": 4, "mean_charge": -0.51, "in_the_perfect_crystal": -0.6}]}, "0": {"guest": 0.39, "atom_that_it_replaces": 0.6, "nearest_neighbours": [{"element": "Zn", "count": 1, "mean_charge": 0.6, "in_the_perfect_crystal": 0.6}, {"element": "Te", "count": 4, "mean_charge": -0.55, "in_the_perfect_crystal": -0.6}]}, "−1": {"guest": 0.25, "atom_that_it_replaces": 0.6, "nearest_neighbours": [{"element": "Zn", "count": 1, "mean_charge": 0.47, "in_the_perfect_crystal": 0.6}, {"element": "Te", "count": 3, "mean_charge": -0.57, "in_the_perfect_crystal": -0.6}]}, "−2": {"guest": -0.02, "atom_that_it_replaces": 0.6, "nearest_neighbours": [{"element": "Zn", "count": 2, "mean_charge": 0.53, "in_the_perfect_crystal": 0.6}, {"element": "Te", "count": 2, "mean_charge": -0.58, "in_the_perfect_crystal": -0.6}]}}}, "second_code": {"method": "Our DFT code repeated the stable states in r²SCAN+rVV10 as single points on VASP's structures and spins, with its own PAW files and its own energies of the elements. It then searched each for a lower electronic state, with the spin free and the atoms held. The structures, the band edges, any change in a larger supercell and any hydrogen-like estimate are taken from the first calculation, so those aren't checked.", "levels_above_valence_band": {"(+2/+1)": {"VASP_eV": 0.1, "dft_eV": 0.11, "difference_as_percent_of_the_gap": 0.6}, "(+1/0)": {"VASP_eV": 1.3, "dft_eV": 1.31, "difference_as_percent_of_the_gap": 0.2}, "(0/−1)": {"VASP_eV": 1.69, "dft_eV": 1.69, "difference_as_percent_of_the_gap": -0.1}, "(−1/−2)": {"VASP_eV": 2.21, "dft_eV": 2.22, "difference_as_percent_of_the_gap": 0.3}}, "formation_energy_from_the_elements_in_mid_gap": {"VASP_eV": 2.79, "dft_eV": 2.77, "difference_as_percent": -0.5}, "search_by_charge": {"+2": "It found no state more than 0.05 eV lower.", "+1": "It found no state more than 0.05 eV lower.", "0": "It found no state more than 0.05 eV lower.", "−1": "It found no state more than 0.05 eV lower.", "−2": "It found no state more than 0.05 eV lower."}}, "g0w0": {"method": "Our DFT code ran G₀W₀ from r²SCAN, without spin–orbit coupling, on the host's own cell, with a k-mesh of 4×4×4, and on the defect's closed shells, with the supercell's 54 sites and one k-point. A closed shell's quasiparticle gives the level with the atoms held, and our own code corrects that for the cell's size, taking its charge as a point. VASP's energy of the relaxation that follows is added where an electron leaves, and subtracted where one arrives. A level that takes several electrons at once is the mean of its steps. These levels weren't converged in the cell's size or checked against measurements, and a d or f level can depend strongly on the functional from which G₀W₀ starts.", "host's_gap_eV": 2.53, "levels": {"(+2/+1)": {"r²SCAN+rVV10's_level_as_percent_of_HSE06's_gap": 4, "G₀W₀'s_level_above_its_valence_band_eV": 0.18, "as_percent_of_its_gap": 7, "steps": [{"from_charge": 1, "to_charge": 2, "G₀W₀'s_level_with_the_atoms_held_eV": -0.08, "r²SCAN+rVV10's_relaxation_energy_eV": 0.2, "change_in_a_larger_supercell_eV": 0.06}]}, "(+1/0)": {"r²SCAN+rVV10's_level_as_percent_of_HSE06's_gap": 56, "G₀W₀'s_level_above_its_valence_band_eV": 1.51, "as_percent_of_its_gap": 60, "steps": [{"from_charge": 1, "to_charge": 0, "G₀W₀'s_level_with_the_atoms_held_eV": 2.19, "r²SCAN+rVV10's_relaxation_energy_eV": 0.71, "change_in_a_larger_supercell_eV": 0.04}]}, "(0/−1)": {"r²SCAN+rVV10's_level_as_percent_of_HSE06's_gap": 73, "G₀W₀'s_level_above_its_valence_band_eV": 1.82, "as_percent_of_its_gap": 72, "steps": [{"from_charge": -1, "to_charge": 0, "G₀W₀'s_level_with_the_atoms_held_eV": 1.16, "r²SCAN+rVV10's_relaxation_energy_eV": 0.68, "change_in_a_larger_supercell_eV": -0.01}]}, "(−1/−2)": {"r²SCAN+rVV10's_level_as_percent_of_HSE06's_gap": 95, "G₀W₀'s_level_above_its_valence_band_eV": 2.46, "as_percent_of_its_gap": 97, "steps": [{"from_charge": -1, "to_charge": -2, "G₀W₀'s_level_with_the_atoms_held_eV": 2.96, "r²SCAN+rVV10's_relaxation_energy_eV": 0.72, "change_in_a_larger_supercell_eV": 0.21}]}}}}, "HSE06": {"method": {"name": "HSE06 supercell at one k-point, with the atoms relaxed from where r²SCAN+rVV10 left them after a search in PBEsol, and corrected for its size, with r²SCAN+rVV10's changes of energy in a larger supercell of 128 atoms", "program": "Our DFT code, after the semilocal runs in VASP 6.6.1, with our own scripts for the search, the relaxations and the size correction", "known_error": "As it's run here, against 18 measured levels of s and p elements on a site (13 in Si or Ge), this method was 0.08 eV off on average, or 9% of the gap (36% at worst), and mostly too high, where guessing mid-gap is 32% off. That passed our mark. The tests of the method as it's run here weren't blind: the calculation, and our rules for which values count, were refined after results on those cases had been seen, though nothing was fitted to them."}, "values": {"host_band_gap_eV": 2.32, "stable_charges": [2, 1, 0, -1, -2], "further_charges_may_be_stable": true, "transition_levels": [{"charges": "+2/+1", "above_valence_band_eV": 0.09, "below_conduction_band_eV": 2.23}, {"charges": "+1/0", "above_valence_band_eV": 1.33, "below_conduction_band_eV": 0.99}, {"charges": "0/-1", "above_valence_band_eV": 1.72, "below_conduction_band_eV": 0.6}, {"charges": "-1/-2", "above_valence_band_eV": 2.24, "below_conduction_band_eV": 0.09}], "capture_of_a_carrier": {"charge_before": 0, "captures": "hole", "zero_phonon_line_eV": 1.33, "relaxation_energy_eV": 0.44, "mean_phonon_energy_meV": 10, "huang_rhys_factor": 44.3, "classical_barrier_to_nonradiative_capture_eV": 0.45, "emission_peak_if_radiative_eV": 0.89, "emission_width_at_300_K_eV": 0.36}}}, "DD-RSH-CAM": {"method": {"name": "DD-RSH-CAM supercell at one k-point, with the atoms relaxed from where r²SCAN+rVV10 left them after a search in PBEsol, and corrected for its size, with r²SCAN+rVV10's changes of energy in a larger supercell of 128 atoms", "program": "Our DFT code, after the semilocal runs in VASP 6.6.1, with our own scripts for the search, the relaxations and the size correction", "known_error": "As it's run here, against 16 measured levels of s and p elements on a site (13 in Si or Ge), this method was 0.10 eV off on average, or 10% of the gap (42% at worst), and mostly too high, where guessing mid-gap is 31% off. That passed our mark. It gave no value for 2 more. The tests of the method as it's run here weren't blind: the calculation, and our rules for which values count, were refined after results on those cases had been seen, though nothing was fitted to them."}, "values": {"host_band_gap_eV": 2.81, "stable_charges": null, "transition_levels": [{"charges": "+2/+1", "above_valence_band_eV": 0.26, "below_conduction_band_eV": 2.55}, {"charges": "+1/0", "above_valence_band_eV": 1.48, "below_conduction_band_eV": 1.33}, {"charges": "0/-1", "above_valence_band_eV": 1.94, "below_conduction_band_eV": 0.87}, {"charges": "-1/-2", "above_valence_band_eV": 2.4, "below_conduction_band_eV": 0.4}, {"charges": "-2/-3", "above_valence_band_eV": null, "below_conduction_band_eV": null}], "capture_of_a_carrier": {"charge_before": 0, "captures": "hole", "zero_phonon_line_eV": 1.48, "relaxation_energy_eV": 0.38, "mean_phonon_energy_meV": 11, "huang_rhys_factor": 33.8, "classical_barrier_to_nonradiative_capture_eV": 0.79, "emission_peak_if_radiative_eV": 1.1, "emission_width_at_300_K_eV": 0.33}}}}, "formation_energy_from_the_elements_in_mid_gap": {"about": "The guest comes from its element at 0 K, and any atom that it replaces returns to its own, so no compound limits their chemical potentials. The Fermi level is in the middle of HSE06's gap, and each method has its own lowest charge there. The elements have r²SCAN's structures and magnetic orders in each method, but for weak moments and moves worth under 0.05 eV, and any change that r²SCAN found in a larger supercell is added in each. Unless it's noted otherwise, the r²SCAN and rev-vdW-DF2 values are VASP's, shifted by our DFT code's difference from it on single points in r²SCAN. The HSE06 value comes from the same code and supercells as its levels, with no dispersion forces. The rev-vdW-DF2 value comes from single points in VASP on r²SCAN's structures and spins, at each charge within 0.5 eV of the lowest in r²SCAN. HSE06's and rev-vdW-DF2's formation energies haven't been checked against measurements.", "r²SCAN+rVV10": {"program": "VASP, shifted towards our DFT code", "charge": 1, "energy_eV": 2.77}, "HSE06": {"program": "our DFT code", "charge": 1, "energy_eV": 3.04, "by_charge_with_fermi_level_at_valence_band_top_eV": {"+2": 1.78, "+1": 1.87, "0": 3.21, "−1": 4.93, "−2": 7.17}}, "rev-vdW-DF2": {"program": "VASP, shifted towards our DFT code", "charge": 1, "energy_eV": 2.56}, "agreement": {"on_the_sign": "they agree", "spread_eV": 0.48, "spread_as_percent_of_the_mean_size": 17}}, "explaining_quantities": {"about": "These are for the first supercell, and the charges that came out stable, except those whose energy is only an estimate. Each functional relaxes from the last one's structure, and stops once it's predicted to gain under 8 meV more (16 in r²SCAN, after its first step), so distances may be a few hundredths of an Å off its own minimum, or still the last one's. One k-point can split bonds that should be equal, by as much as 6% for a soft centre in a narrow gap, and so a splitting of that size doesn't show a real distortion. A guest's move off its site may be false too. Orbitals are Kohn–Sham ones at the supercell's one k-point, which misses the band edges, and count from that functional's own valence-band top with no correction for the cell's charge, so they aren't transition levels. The nearest atoms needn't all be bonded.", "host_band_edges_on_r²SCAN+rVV10's_structure_with_the_mean_potentials_aligned": {"r²SCAN+rVV10": {"valence_band_top_eV": 0.0, "conduction_band_bottom_eV": 1.84}, "HSE06": {"valence_band_top_eV": -0.28, "conduction_band_bottom_eV": 2.05}}, "host_static_permittivity_in_r²SCAN_principal_values": [10.3, 10.3, 10.3], "r²SCAN+rVV10": {"moments_and_shares": "within VASP's atomic spheres", "nearest_atoms_of_the_replaced_atom_Å": {"Te": [2.63, 2.63, 2.64, 2.64]}, "by_charge": {"+2": {"nearest_atoms_Å": {"Te": [2.84, 2.86, 2.87, 2.87]}, "guest_off_its_site_Å": 0.01, "largest_move_of_a_host_atom_Å": 0.24, "the_cell's_moment_μB": 1, "moment_on_the_guest_μB": 0.08, "highest_filled_orbital": {"eV": -0.12, "percent_on_the_guest": 16}, "lowest_empty_orbital": {"eV": 0.27, "percent_on_the_guest": 18}}, "+1": {"no_atom_moved_in_this_functional": true, "nearest_atoms_Å": {"Te": [2.89, 2.89, 2.95, 2.95]}, "largest_move_of_a_host_atom_Å": 0.46, "the_cell's_moment_μB": 0, "highest_filled_orbital": {"eV": 0.08, "percent_on_the_guest": 16}, "lowest_empty_orbital": {"eV": 1.71, "percent_on_the_guest": 40}}, "0": {"no_atom_moved_in_this_functional": true, "nearest_atoms_Å": {"Te": [2.87, 2.9, 2.91, 3.4], "Zn": [3.49, 3.51]}, "guest_off_its_site_Å": 1.12, "largest_move_of_a_host_atom_Å": 0.52, "the_cell's_moment_μB": 1, "moment_on_the_guest_μB": 0.29, "highest_filled_orbital": {"eV": 0.89, "percent_on_the_guest": 41}, "lowest_empty_orbital": {"eV": 1.71, "percent_on_the_guest": 46}}, "-1": {"nearest_atoms_Å": {"Zn": [2.59], "Te": [2.9, 2.91, 2.95]}, "guest_off_its_site_Å": 1.02, "largest_move_of_a_host_atom_Å": 0.95, "the_cell's_moment_μB": 0, "highest_filled_orbital": {"eV": 0.76, "percent_on_the_guest": 27}, "lowest_empty_orbital": {"eV": 1.91, "percent_on_the_guest": 35}}, "-2": {"nearest_atoms_Å": {"Zn": [2.59, 2.8], "Te": [2.92, 2.95]}, "guest_off_its_site_Å": 1.5, "largest_move_of_a_host_atom_Å": 1.35, "the_cell's_moment_μB": 1, "moment_on_the_guest_μB": 0.27, "highest_filled_orbital": {"eV": 0.97, "percent_on_the_guest": 37}, "lowest_empty_orbital": {"eV": 1.72, "percent_on_the_guest": 39}}}}, "HSE06": {"moments_and_shares": "Hirshfeld's and Voronoi's, in our DFT code", "nearest_atoms_of_the_replaced_atom_Å": {"Te": [2.63, 2.63, 2.64, 2.64]}, "by_charge": {"+2": {"nearest_atoms_Å": {"Te": [2.82, 2.83, 2.86, 2.86]}, "guest_off_its_site_Å": 0.03, "largest_move_of_a_host_atom_Å": 0.23, "the_cell's_moment_μB": 1, "moment_on_the_guest_μB": 0.09, "highest_filled_orbital": {"eV": 0.05, "percent_on_the_guest": 13}, "lowest_empty_orbital": {"eV": 0.74, "percent_on_the_guest": 14}}, "+1": {"nearest_atoms_Å": {"Te": [2.86, 2.86, 2.94, 2.94]}, "largest_move_of_a_host_atom_Å": 0.46, "the_cell's_moment_μB": 0, "highest_filled_orbital": {"eV": 0.18, "percent_on_the_guest": 13}, "lowest_empty_orbital": {"eV": 2.23, "percent_on_the_guest": 39}}, "0": {"nearest_atoms_Å": {"Te": [2.82, 2.87, 2.88, 3.38], "Zn": [3.52, 3.52]}, "guest_off_its_site_Å": 1.11, "largest_move_of_a_host_atom_Å": 0.49, "the_cell's_moment_μB": 1, "moment_on_the_guest_μB": 0.52, "highest_filled_orbital": {"eV": 0.97, "percent_on_the_guest": 40}, "lowest_empty_orbital": {"eV": 2.12, "percent_on_the_guest": 44}}, "-1": {"nearest_atoms_Å": {"Zn": [2.61], "Te": [2.89, 2.89, 2.95]}, "guest_off_its_site_Å": 1.02, "largest_move_of_a_host_atom_Å": 0.95, "the_cell's_moment_μB": 0, "highest_filled_orbital": {"eV": 0.85, "percent_on_the_guest": 28}, "lowest_empty_orbital": {"eV": 2.46, "percent_on_the_guest": 34}}, "-2": {"nearest_atoms_Å": {"Zn": [2.61, 2.81], "Te": [2.91, 2.96]}, "guest_off_its_site_Å": 1.5, "largest_move_of_a_host_atom_Å": 1.36, "the_cell's_moment_μB": 1, "moment_on_the_guest_μB": 0.51, "highest_filled_orbital": {"eV": 1.07, "percent_on_the_guest": 39}, "lowest_empty_orbital": {"eV": 2.17, "percent_on_the_guest": 41}}}}, "DD-RSH-CAM": {"moments_and_shares": "Hirshfeld's and Voronoi's, in our DFT code", "nearest_atoms_of_the_replaced_atom_Å": {"Te": [2.63, 2.63, 2.64, 2.64]}, "by_charge": {"+2": {"is_settled": false, "nearest_atoms_Å": {"Te": [2.82, 2.83, 2.86, 2.86]}, "guest_off_its_site_Å": 0.03, "largest_move_of_a_host_atom_Å": 0.24, "the_cell's_moment_μB": 1, "moment_on_the_guest_μB": 0.09, "highest_filled_orbital": {"eV": 0.12, "percent_on_the_guest": 14}, "lowest_empty_orbital": {"eV": 1.03, "percent_on_the_guest": 14}}, "+1": {"is_settled": false, "nearest_atoms_Å": {"Te": [2.85, 2.85, 2.93, 2.93]}, "largest_move_of_a_host_atom_Å": 0.47, "the_cell's_moment_μB": 0, "highest_filled_orbital": {"eV": 0.25, "percent_on_the_guest": 14}, "lowest_empty_orbital": {"eV": 2.5, "percent_on_the_guest": 39}}, "0": {"is_settled": false, "nearest_atoms_Å": {"Te": [2.84, 2.89, 2.9, 3.35], "Zn": [3.49, 3.49]}, "guest_off_its_site_Å": 1.16, "largest_move_of_a_host_atom_Å": 0.51, "the_cell's_moment_μB": 1, "moment_on_the_guest_μB": 0.52, "highest_filled_orbital": {"eV": 1.07, "percent_on_the_guest": 40}, "lowest_empty_orbital": {"eV": 2.41, "percent_on_the_guest": 44}}, "-1": {"is_settled": false, "nearest_atoms_Å": {"Zn": [2.64], "Te": [2.89, 2.89, 2.95]}, "guest_off_its_site_Å": 1.06, "largest_move_of_a_host_atom_Å": 0.97, "the_cell's_moment_μB": 0, "highest_filled_orbital": {"eV": 0.97, "percent_on_the_guest": 29}, "lowest_empty_orbital": {"eV": 2.73, "percent_on_the_guest": 35}}, "-2": {"is_settled": false, "nearest_atoms_Å": {"Zn": [2.63, 2.81], "Te": [2.91, 2.96]}, "guest_off_its_site_Å": 1.52, "largest_move_of_a_host_atom_Å": 1.37, "the_cell's_moment_μB": 1, "moment_on_the_guest_μB": 0.51, "highest_filled_orbital": {"eV": 1.19, "percent_on_the_guest": 40}, "lowest_empty_orbital": {"eV": 2.49, "percent_on_the_guest": 41}}, "-3": {"is_settled": false, "nearest_atoms_Å": {"Zn": [2.59, 2.59], "Te": [2.83, 3.05]}, "guest_off_its_site_Å": 1.73, "largest_move_of_a_host_atom_Å": 1.81, "the_cell's_moment_μB": 0, "highest_filled_orbital": {"eV": 1.3, "percent_on_the_guest": 32}, "lowest_empty_orbital": {"eV": 3.44, "percent_on_the_guest": 1}}}}}, "structure": {"host": {"relaxed_in": "r²SCAN+rVV10", "relaxed_by": "our DFT code", "cell": {"a": 6.081}, "sites": [["Zn", "4a", 0, 0, 0], ["Te", "4c", 0.25, 0.25, 0.25]], "starting_structure": "a measured one from the Crystallography Open Database"}, "defect_in_r²SCAN+rVV10": {"supercell_vectors_Å": [[9.122, 0.0, -9.122], [0.0, 9.122, -9.122], [9.122, 9.122, 0.0]], "the_16_nearest_atoms_from_the_guest_by_charge_Å": {"+2": [["Te", 1.63, 1.65, 1.64], ["Te", -1.64, 1.66, -1.65], ["Te", -1.66, -1.64, 1.67], ["Te", 1.67, -1.64, -1.66], ["Zn", -0.06, -3.08, -3.09], ["Zn", -3.09, -3.08, -0.06], ["Zn", 3.09, -0.08, 3.09], ["Zn", 0.07, -3.08, 3.1], ["Zn", 3.1, -3.08, 0.07], ["Zn", -3.09, -0.07, -3.1], ["Zn", 3.1, 3.11, -0.08], ["Zn", -3.1, 3.12, 0.08], ["Zn", -0.09, 3.12, 3.11], ["Zn", 0.09, 3.12, -3.11], ["Zn", -3.11, 0.08, 3.12], ["Zn", 3.12, 0.08, -3.11]], "+1": [["Te", -1.55, 1.88, -1.55], ["Te", 1.61, 1.79, 1.6], ["Te", -1.76, -1.43, 1.9], ["Te", 1.9, -1.43, -1.75], ["Zn", 0.08, -2.84, -3.04], ["Zn", -3.05, -2.84, 0.09], ["Zn", -3.01, 0.19, -3.01], ["Zn", 0.05, -2.85, 3.17], ["Zn", 3.18, -2.85, 0.05], ["Zn", 3.1, 0.17, 3.1], ["Zn", 0.14, 3.31, -3.02], ["Zn", -3.02, 3.31, 0.14], ["Zn", 3.23, 0.34, -3.11], ["Zn", -3.11, 0.34, 3.23], ["Zn", -0.01, 3.28, 3.11], ["Zn", 3.11, 3.29, -0.02]], "0": [["Te", -1.08, 2.43, -1.08], ["Te", 2.44, -0.9, -1.29], ["Te", -1.3, -0.9, 2.44], ["Te", 1.88, 2.12, 1.88], ["Zn", 0.6, -2.28, -2.57], ["Zn", -2.58, -2.29, 0.6], ["Zn", -2.55, 0.8, -2.55], ["Te", -0.93, -3.69, -0.93], ["Te", -0.95, -0.71, -4.0], ["Te", -4.01, -0.71, -0.95], ["Zn", 0.55, -2.28, 3.68], ["Zn", 3.69, -2.28, 0.55], ["Zn", 0.63, 3.86, -2.5], ["Zn", 3.75, 0.93, -2.58], ["Zn", -2.5, 3.87, 0.63], ["Zn", -2.59, 0.93, 3.75]], "-1": [["Zn", 2.01, -1.57, 0.44], ["Te", -2.18, -0.74, 1.76], ["Te", 1.08, 2.32, 1.39], ["Te", 1.7, -0.96, -2.21], ["Te", -1.91, 2.42, -1.47], ["Zn", -0.52, -2.23, 3.13], ["Zn", -0.37, -2.12, -3.26], ["Zn", 2.66, 0.93, 3.0], ["Zn", -3.53, -2.13, -0.01], ["Te", 1.0, -3.7, 1.55], ["Te", -1.89, -3.54, -1.56], ["Zn", 2.7, 1.09, -3.35], ["Te", 4.18, -0.6, 1.49], ["Te", 1.07, -0.62, 4.49], ["Zn", -3.42, 1.01, -3.02], ["Zn", 2.55, 3.91, -0.15]], "-2": [["Zn", 2.23, -1.08, 0.78], ["Zn", -0.26, -1.45, -2.37], ["Te", -1.94, -0.22, 2.18], ["Te", 2.2, -0.56, -1.87], ["Te", -1.64, 2.8, -0.91], ["Te", 1.12, 2.76, 1.89], ["Te", -1.8, -3.18, -0.99], ["Zn", -3.37, -1.71, 0.58], ["Te", 1.22, -3.18, 2.06], ["Zn", -0.34, -1.71, 3.61], ["Zn", -3.24, 1.49, -2.49], ["Zn", 3.01, 1.64, -2.79], ["Te", -1.79, -0.11, -4.05], ["Zn", 2.73, 1.51, 3.51], ["Zn", -0.27, -4.7, 0.51], ["Te", 4.28, -0.1, 2.05]]}}}, "notes": {"on all the methods": ["Charges from +3 to −3 were calculated, in a supercell of 54 atoms whose images lie 12.9 Å apart. There, at one mean-value k-point, away from Γ, VASP relaxed 112 defect structures with PBEsol, and then, with r²SCAN+rVV10, the best at each charge that the defect held. A relaxation stops, often at its first step in the second functional, once it is predicted to gain under 4 meV more in the first or 8 meV in the second (16 after its first step), and that gain is counted. One that runs out of steps may have up to 50 meV left. The size correction (after Kumagai and Oba) uses a static permittivity of 10.3. Of the structures in PBEsol, 68 began from random distortions, at charges of +3, +2, +1, 0, −1, −2 and −3, and one of these came to no usable end. Where PBEsol left other forms near the best there, the lowest few were relaxed in r²SCAN+rVV10 too. Last, twelve in PBEsol began from the best structure of a nearby charge. That stage found no clearly lower state that is counted. Since the first supercell's size can decide between close structures, two more of them, at charges of 0 and −1, were relaxed in r²SCAN+rVV10 in a larger one too. No clearly lower state came of that.", "Only the nearest neighbours are listed, so longer bonds may be left out.", "Every value leaves out spin–orbit coupling, which in r²SCAN+rVV10 narrows the host's gap by 0.27 eV (15%).", "The host was relaxed with its symmetry kept. On a coarser k-mesh that both codes took, VASP's gap with the supercell's PAW files differs from our DFT code's in HSE06 by −0.140 eV (−6.0%), and in DD-RSH-CAM by −0.109 eV (−3.9%). The conduction-band bottom is set by our DFT code's gap, so depths below it from VASP's cells would change by as much against VASP's own.", "DD-RSH-CAM's share of exact exchange comes from the electronic permittivity in r²SCAN, and wasn't made self-consistent. Fitted to the screening in the random-phase approximation on r²SCAN's bands, its inverse range is 1.19 Å⁻¹.", "The search can still miss a lower structure. In 91 settled defects of a random sample, twelve further random starting structures at each charge that they held lowered the least energy at some Fermi level by over 0.1 eV in 11, in r²SCAN's first supercell. The median of those falls was 0.4 eV (17% of the gap), and the largest 1.9 eV. Counting unstable charges too, 27 of 424 states fell by over 0.1 eV. This record's values include no such further random structures.", "To scale any error here, 0.1 eV is 4.3% of this crystal's gap in HSE06. The tests and other runs of ours that the methods' notes cite mostly used earlier builds of the programs."], "on r²SCAN+rVV10": ["Aligned by the mean electrostatic potential, HSE06's valence-band top lies 0.28 eV below r²SCAN+rVV10's, and its conduction-band bottom 0.21 eV above r²SCAN+rVV10's, whose gap is 1.84 eV with the supercell's settings. Unless it is said below, a deep level stays put while those edges move, so its depth changes by that edge's shift.", "With r²SCAN+rVV10, VASP also relaxed the states that are stable or nearly so in a larger supercell, of 128 atoms whose images lie 17.2 Å apart, and corrected them likewise. That changed their energies by −0.01 eV at +2, +0.04 eV at +1, +0.08 eV at 0, +0.07 eV at −1, +0.27 eV at −2 and +0.22 eV at −3. The results include those changes, while the structures and the relaxation that follows a capture are the first cell's. Any other charge takes the change of the nearest one that was repeated. Counting from the valence-band top, the first cell alone gave (+2/+1) at 0.04 eV; (+1/0) at 1.27 eV; (0/−1) at 1.71 eV; (−1/−2) at 2.00 eV. A still larger cell might move (−1/−2) by up to as much again, either way.", "At a charge of +2, with one unpaired electron and 85% of the atoms' spin on four Te and one Sb, it has 4 Te at 2.84 to 2.87 Å, where Zn had 4 Te at 2.63 Å. At a charge of +1, it has 4 Te at 2.89 to 2.95 Å, where Zn had 4 Te at 2.63 Å, and lies 0.3 Å off the site. At a charge of 0, with one unpaired electron and 57% of the atoms' spin on one Sb, it has 4 Te at 2.87 to 3.40 Å and 1 Zn at 3.49 Å, where Zn had 4 Te at 2.63 Å, and lies 1.1 Å off the site. At a charge of −1, it has 1 Zn at 2.59 Å and 3 Te at 2.90 to 2.95 Å, where Zn had 4 Te at 2.63 Å (of which 1 Te is now 3.41 Å away), and lies 1.0 Å off the site, and one Te atom has moved 1.0 Å away from the defect's site. At a charge of −2, with one unpaired electron and 52% of the atoms' spin on one Sb, it has 2 Zn at 2.59 to 2.80 Å and 2 Te at 2.93 Å, where Zn had 4 Te at 2.63 Å (of which 2 Te are now 3.37 to 3.53 Å away), and lies 1.5 Å off the site, and one Te atom has moved 1.3 Å away from the defect's site, and two Te have formed a bond of 3.30 Å.", "At a charge of −3 it or the atoms near it can rearrange, but the best such structure that was found misses being stable by 0.04 eV where it comes nearest: it has 2 Zn at 2.58 Å and 2 Te at 2.82 to 3.07 Å, where Zn had 4 Te at 2.63 Å (of which 2 Te are now 3.59 Å away), and lies 1.7 Å off the site, and one Te atom has moved 1.8 Å away from the defect's site, and two Te have formed a bond of 3.17 Å.", "At a charge of 0 the defect can capture a hole from the valence-band top, which frees 1.31 eV. The atoms then move, by 11.3 amu^½ Å in mass-weighted distance, and give 0.41 eV to phonons, so the emission peaks at 0.89 eV. Of that relaxation, 0.04 eV is the correction for the cell's size, mostly for the ions' polarisation beyond it. The motion and its forces are only those within the cell. By the forces that set off that motion, the phonons' mean energy is 10 meV, and so the Huang–Rhys factor is 43. That makes the band 0.15 eV wide at half its height in the cold, and 0.35 eV at 300 K. The two states' parabolas cross 0.48 eV up, which is the classical barrier to capture without light. Any error in HSE06's gap passes into these energies. Stiff modes rule the phonons' mean energy, so the Huang–Rhys factor is a lower bound. In our tests of an earlier version of this method in GaN, emission peaks were 0.15 to 0.9 eV too low, or 4 to 26% of its gap.", "At a charge of −3 the search's last stage found a form 0.4 eV lower in PBEsol. It isn't counted, since it moved atoms too far out for this cell, may have distorted the crystal as a whole, or didn't settle in r²SCAN+rVV10, so such a state isn't ruled out, and the energy and levels at that charge may be off by as much. That near the valence-band top, and at so high a charge, (+2/+1) may not lie in the gap at all, given the error of the correction for the cell's size. That near the conduction-band bottom, and at so high a charge, (−1/−2) may not lie in the gap at all, given the error of the correction for the cell's size.", "At a charge of −3 a lower form was found that couldn't be counted, and it may be stable.", "These numbers aren't settled, and are only for information. With the Fermi level at the valence-band top, the formation energy came out at 8.34 eV at a charge of −3.", "At a charge of +3, where it isn't stable, the last carriers may be the band's own, which only so small a cell holds near the defect. The size correction reaches 1.8 eV in the first supercell, so the energy at a charge of +3 is less sure. The level (+2/+1) lies inside r²SCAN's own valence band, and would leave the gap if it moved with that edge to HSE06's. The level (−1/−2) lies inside r²SCAN's own conduction band, and would leave the gap if it moved with that edge to HSE06's.", "The chemical potentials rest on energies at 0 K in r²SCAN+rVV10, by our DFT code, of the elements, the host and any competing phases, each relaxed within its symmetry and searched for lower magnetic states in small cells. Those phases were picked from lists of known and predicted crystals by earlier calculations and learned potentials' estimates, so one may have been missed. Unmeasured cells that seem to be only the host with a little of the guest weren't counted."], "on HSE06": ["Our DFT code then relaxed the perfect cell and eight of the defect's structures in HSE06, on the same lattice but without dispersion forces. The perfect cell's atoms hardly moved. The valence-band top is the perfect cell's highest level, moved by HSE06's step from its k-point to the true top, and the gap of 2.3 eV is HSE06's by our DFT code.", "This hybrid lacks a form that a semilocal search found. At a charge of −3 a lower form was found that couldn't be counted, so its energy and levels aren't settled.", "At each structure's end our DFT code searched for a lower electronic state, with the net spin free. The atoms were held in that search, so it can miss a state that is lower only once they have moved. For the states that count it found none more than 0.03 eV lower.", "With r²SCAN+rVV10, VASP also relaxed the states that are stable or nearly so in a larger supercell, of 128 atoms whose images lie 17.2 Å apart, and corrected them likewise. That changed their energies by −0.01 eV at +2, +0.04 eV at +1, +0.08 eV at 0, +0.07 eV at −1, +0.27 eV at −2 and +0.22 eV at −3. HSE06 wasn't run in that cell, and its energies at those charges are given the same changes. A still larger cell might move a level by up to as much again, either way. Any other charge takes the change of the nearest one that was repeated.", "As the Fermi level rises through the gap, the defect's charge goes from +2 to +1, then 0, then −1, then −2. (+2/+1) lies 0.09 eV above the valence-band top and 2.23 eV below the conduction-band bottom. (+1/0) lies 1.33 eV above the valence-band top and 0.99 eV below the conduction-band bottom. (0/−1) lies 1.72 eV above the valence-band top and 0.60 eV below the conduction-band bottom. (−1/−2) lies 2.24 eV above the valence-band top and 0.09 eV below the conduction-band bottom.", "Counting from the valence-band top, the study from r²SCAN+rVV10's energies, in the same gap, has (+2/+1) at 0.10 eV; (+1/0) at 1.31 eV; (0/−1) at 1.69 eV; (−1/−2) at 2.21 eV.", "At a charge of +2, with one unpaired electron and 78% of the atoms' spin on four Te and one Sb, it has 4 Te at 2.82 to 2.86 Å, where Zn had 4 Te at 2.63 Å. At a charge of +1, it has 4 Te at 2.86 to 2.94 Å, where Zn had 4 Te at 2.63 Å, and lies 0.3 Å off the site. At a charge of 0, with one unpaired electron and 52% of the atoms' spin on one Sb, it has 4 Te at 2.82 to 3.38 Å, where Zn had 4 Te at 2.63 Å, and lies 1.1 Å off the site. At a charge of −1, it has 1 Zn at 2.61 Å and 3 Te at 2.89 to 2.95 Å, where Zn had 4 Te at 2.63 Å (of which 1 Te is now 3.39 Å away), and lies 1.0 Å off the site, and one Te atom has moved 1.0 Å away from the defect's site. At a charge of −2, with one unpaired electron and 51% of the atoms' spin on one Sb, it has 2 Zn at 2.61 to 2.81 Å and 2 Te at 2.91 to 2.96 Å, where Zn had 4 Te at 2.63 Å (of which 2 Te are now 3.36 to 3.48 Å away), and lies 1.5 Å off the site, and one Te atom has moved 1.4 Å away from the defect's site, and two Te have formed a bond of 3.28 Å.", "At a charge of −3 it can rearrange, but the best such structure that was found misses being stable by 0.03 eV where it comes nearest: it has 2 Zn at 2.58 Å and 2 Te at 2.82 to 3.06 Å, where Zn had 4 Te at 2.63 Å (of which 2 Te are now 3.56 Å away), and lies 1.7 Å off the site, and one Te atom has moved 1.8 Å away from the defect's site, and two Te have formed a bond of 3.16 Å.", "The defect's own relaxation in HSE06 gained 0.02 eV at +3, 0.01 eV at +2, 0.01 eV at +1, 0.00 eV at 0, 0.01 eV at −1, 0.02 eV at −2 and 0.02 eV at −3.", "At a charge of 0 the defect can capture a hole from the valence-band top, which frees 1.33 eV. The atoms then move, by 10.7 amu^½ Å in mass-weighted distance, and give 0.44 eV to phonons, so the emission peaks at 0.89 eV. Of that relaxation, 0.05 eV is the correction for the cell's size, mostly for the ions' polarisation beyond it. The motion and its forces are only those within the cell. By the forces that set off that motion, the phonons' mean energy is 10 meV, and so the Huang–Rhys factor is 44. That makes the band 0.16 eV wide at half its height in the cold, and 0.36 eV at 300 K. The two states' parabolas cross 0.45 eV up, which is the classical barrier to capture without light. Any error in HSE06's gap passes into these energies. Stiff modes rule the phonons' mean energy, so the Huang–Rhys factor is a lower bound. This hybrid's light, as it's calculated here, wasn't checked against measurement.", "At a charge of −3 the search's last stage found a form 0.4 eV lower in PBEsol. It isn't counted, since it moved atoms too far out for this cell, may have distorted the crystal as a whole, or didn't settle in r²SCAN+rVV10, so such a state isn't ruled out, and the energy and levels at that charge may be off by as much. That near the valence-band top, and at so high a charge, (+2/+1) may not lie in the gap at all, given the error of the correction for the cell's size. That near the conduction-band bottom, and at so high a charge, (−1/−2) may not lie in the gap at all, given the error of the correction for the cell's size."], "on DD-RSH-CAM": ["Our DFT code then relaxed the perfect cell and eight of the defect's structures in DD-RSH-CAM, on the same lattice but without dispersion forces. The perfect cell's atoms hardly moved. The valence-band top is the perfect cell's highest level, moved by DD-RSH-CAM's step from its k-point to the true top, and the gap of 2.8 eV is DD-RSH-CAM's by our DFT code. DD-RSH-CAM's share of exact exchange falls from 100% at short range to 13% at long range, which is the inverse of the crystal's electronic permittivity, and is half way between at 0.4 Å.", "This hybrid lacks a form that a semilocal search found. At a charge of −3 a lower form was found that couldn't be counted, so its energy and levels aren't settled.", "At each structure's end our DFT code searched for a lower electronic state, with the net spin free. The atoms were held in that search, so it can miss a state that is lower only once they have moved. For the states that count it found none more than 0.03 eV lower.", "With r²SCAN+rVV10, VASP also relaxed the states that are stable or nearly so in a larger supercell, of 128 atoms whose images lie 17.2 Å apart, and corrected them likewise. That changed their energies by −0.01 eV at +2, +0.04 eV at +1, +0.08 eV at 0, +0.07 eV at −1, +0.27 eV at −2 and +0.22 eV at −3. DD-RSH-CAM wasn't run in that cell, and its energies at those charges are given the same changes. A still larger cell might move a level by up to as much again, either way. Any other charge takes the change of the nearest one that was repeated.", "As the Fermi level rises through the gap, the defect's charge seems to go from +2 to +1, then 0, then −1, then −2, then −3. (+2/+1) lies 0.26 eV above the valence-band top and 2.55 eV below the conduction-band bottom. (+1/0) lies 1.48 eV above the valence-band top and 1.33 eV below the conduction-band bottom. (0/−1) lies 1.94 eV above the valence-band top and 0.87 eV below the conduction-band bottom. (−1/−2) lies 2.40 eV above the valence-band top and 0.40 eV below the conduction-band bottom. (−2/−3) isn't settled, and came out 2.50 eV above the valence-band top and 0.31 eV below the conduction-band bottom.", "Counting from the valence-band top, the study from r²SCAN+rVV10's energies, in HSE06's gap of 2.3 eV, has (+2/+1) at 0.10 eV; (+1/0) at 1.31 eV; (0/−1) at 1.69 eV; (−1/−2) at 2.21 eV. That puts (+2/+1) 2.23 eV, (+1/0) 1.02 eV, (0/−1) 0.63 eV and (−1/−2) 0.11 eV below HSE06's conduction-band bottom.", "At a charge of +2, with one unpaired electron and 80% of the atoms' spin on four Te and one Sb, it has 4 Te at 2.82 to 2.86 Å, where Zn had 4 Te at 2.63 Å. At a charge of +1, it has 4 Te at 2.85 to 2.93 Å, where Zn had 4 Te at 2.63 Å, and lies 0.3 Å off the site. At a charge of 0, with one unpaired electron and 52% of the atoms' spin on one Sb, it has 4 Te at 2.84 to 3.35 Å, where Zn had 4 Te at 2.63 Å, and lies 1.2 Å off the site. At a charge of −1, it has 1 Zn at 2.64 Å and 3 Te at 2.89 to 2.95 Å, where Zn had 4 Te at 2.63 Å (of which 1 Te is now 3.37 Å away), and lies 1.1 Å off the site, and one Te atom has moved 1.0 Å away from the defect's site. At a charge of −2, with one unpaired electron and 51% of the atoms' spin on one Sb, it has 2 Zn at 2.63 to 2.81 Å and 2 Te at 2.91 to 2.96 Å, where Zn had 4 Te at 2.63 Å (of which 2 Te are now 3.33 to 3.45 Å away), and lies 1.5 Å off the site, and one Te atom has moved 1.4 Å away from the defect's site, and two Te have formed a bond of 3.28 Å.", "The defect's own relaxation in DD-RSH-CAM gained 0.04 eV at +3, 0.01 eV at +2, 0.04 eV at +1, 0.02 eV at 0, 0.06 eV at −1, 0.06 eV at −2 and 0.07 eV at −3.", "At a charge of 0 the defect can capture a hole from the valence-band top, which frees 1.48 eV. The atoms then move, by 11.2 amu^½ Å in mass-weighted distance, and give 0.38 eV to phonons, so the emission peaks at 1.10 eV. Of that relaxation, 0.05 eV is the correction for the cell's size, mostly for the ions' polarisation beyond it. The motion and its forces are only those within the cell. By the forces that set off that motion, the phonons' mean energy is 11 meV, and so the Huang–Rhys factor is 34. That makes the band 0.15 eV wide at half its height in the cold, and 0.33 eV at 300 K. The two states' parabolas cross 0.79 eV up, which is the classical barrier to capture without light. Any error in DD-RSH-CAM's gap passes into these energies. Stiff modes rule the phonons' mean energy, so the Huang–Rhys factor is a lower bound. This hybrid's light, as it's calculated here, wasn't checked against measurement.", "At a charge of −3 the search's last stage found a form 0.4 eV lower in PBEsol. It isn't counted, since it moved atoms too far out for this cell, may have distorted the crystal as a whole, or didn't settle in r²SCAN+rVV10, so such a state isn't ruled out, and the energy and levels at that charge may be off by as much. That near the valence-band top, and at so high a charge, (+2/+1) may not lie in the gap at all, given the error of the correction for the cell's size."]}, "run_times": ["HSE06 single point, with a search for lower states, in our DFT code, 2 runs (54 atoms): 111 to 269 s each on 8 vCPUs (AMD EPYC, Intel Xeon).", "HSE06 relaxation, with a search for lower states, in our DFT code, 9 runs (54 atoms): 138 to 1,375 s each on 8 vCPUs (AMD EPYC, Intel Xeon).", "HSE06 band edges of the host in our DFT code (2 atoms): 6 s on 16 vCPUs (AMD EPYC).", "DD-RSH-CAM single point, with a search for lower states, in our DFT code, 2 runs (54 atoms): 136 to 371 s each on 8 vCPUs (AMD EPYC, Intel Xeon).", "DD-RSH-CAM relaxation, with a search for lower states, in our DFT code, 9 runs (54 atoms): 108 to 2,417 s each on 8 vCPUs (AMD EPYC, Intel Xeon).", "DD-RSH-CAM band edges of the host in our DFT code (2 atoms): 7 s on 16 vCPUs (AMD EPYC).", "HSE06 single point of a reference in our DFT code, 2 runs (2 atoms): 15 to 18 s each on 8 vCPUs (AMD EPYC).", "r²SCAN+rVV10 single point, with a search for lower states, in our DFT code, 6 runs (54 atoms): 39 to 391 s each on 8 vCPUs (AMD EPYC, Intel Xeon).", "r²SCAN+rVV10 single point of a reference in our DFT code, 2 runs (2 atoms): 5 to 6 s each on 8 vCPUs (AMD EPYC, Intel Xeon).", "G₀W₀ of the host in our DFT code (2 atoms): 7 s on 16 vCPUs (AMD EPYC).", "G₀W₀ of a doped supercell in our DFT code, 2 runs (54 atoms): 98 to 99 s each on 16 vCPUs (Intel Xeon)."]}